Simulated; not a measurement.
{"formula": "Y2Ni3Cu4", "space_group": "Fmmm", "property": "relaxed structure and formation energy", "method": {"name": "r²SCAN", "program": "dft", "known_error": "On alloys and other crystals with few anions or none in our tests, it missed measured formation enthalpies by 0.05 eV per atom and volumes by 1.5% on average. Its competing phases and elements may have used any of our builds. Put on one zero, their energies agreed within 0.13 meV per atom in nine of ten, but about one magnetic run in fifty ended in another state."}, "notes": ["A learned potential took the relaxation's first steps, and DFT finished it. No distortion of lower symmetry was looked for, except any that an order of spins or orbitals brings, so the crystal may be unstable against one.", "The hull is built from a list of measured and predicted phases of these elements, in the same method. Most of those were relaxed by a learned potential and then loosely by DFT, which in a few left the potential's cell as it was.", "In our tests the cohesive energies of 22 transition metals missed by 0.4 eV per atom on average, and a compound carries its elements' errors in proportion.", "The states at the Fermi level are averaged over about 0.1 eV.", "A label such as Ni1 counts that element's sites, in the structure's order.", "The formation energy is relative to hcp Y (ferromagnetic in r²SCAN, unlike the real metal; the moments lower that metal by about 40 meV per Y atom), ferromagnetic fcc Ni and fcc Cu.", "Our list of phases has no other structure of this formula, so none was compared."], "caution": "Some of these results are doubtful; see the notes after them.", "structure": {"cell": {"a": 4.838, "b": 8.613, "c": 12.482}, "sites": [["Y", "8i", 0, 0, 0.3688], ["Ni", "4a", 0, 0, 0], ["Ni", "8e", 0.25, 0.25, 0], ["Cu", "16m", 0, 0.1711, 0.1672]], "relaxed_in": "r²SCAN", "before_relaxation": {"source": "a calculated one from the Alexandria database", "space_group": "Fmmm", "cell": {"a": 4.9, "b": 8.666, "c": 12.635}, "sites": [["Y", "8i", 0, 0, 0.3692], ["Ni", "4a", 0, 0, 0], ["Ni", "8e", 0.25, 0.25, 0], ["Cu", "16m", 0, 0.1695, 0.1676]]}}, "values": {"formation_energy_eV_per_atom": -0.269, "energy_above_hull_meV_per_atom": 9, "cohesive_energy_eV_per_atom": 4.47, "band_gap_eV": 0.0, "states_at_fermi_level_per_eV_per_atom": 0.62, "unenhanced_sommerfeld_coefficient_mJ_per_K2_per_mol_of_atoms": 1.46, "density_g_per_cm3": 7.77, "volume_Å3_per_atom": 14.45, "magnetic_order": "none", "dimensions_of_bonding": 3, "is_polar": false, "nearest_neighbours_Å": {"Ni–Ni": 2.42, "Cu–Cu": 2.47, "Y–Cu": 2.87}, "neighbours": {"Y": "8 Cu (6 at 2.87 and 2 at 2.92 Å), 6 Ni (2 at 2.92 and 4 at 2.96 Å) and 1 Y at 3.27 Å", "Ni1": "4 Ni at 2.47 Å, 4 Cu at 2.56 Å and 4 Y at 2.92 Å [icosahedron]", "Ni2": "4 Ni (2 at 2.42 and 2 at 2.47 Å), 4 Cu at 2.51 Å and 4 Y at 2.96 Å [icosahedron]", "Cu": "4 Cu (1 at 2.47, 2 at 2.77 and 1 at 2.95 Å), 3 Ni (2 at 2.51 and 1 at 2.56 Å) and 4 Y (3 at 2.87 and 1 at 2.92 Å)"}, "lowest_mixture_of_other_formulas": [{"formula": "Y3Ni7Cu2", "space_group": "R-3m", "share_of_atoms": 0.571, "formation_energy_eV_per_atom": -0.337, "structure_is_from": "Alexandria"}, {"formula": "YCu5", "space_group": "P6/mmm", "share_of_atoms": 0.381, "formation_energy_eV_per_atom": -0.194, "structure_is_from": "the Materials Project"}, {"formula": "YCu2", "space_group": "Imma", "share_of_atoms": 0.048, "formation_energy_eV_per_atom": -0.244, "structure_is_from": "the Materials Project"}], "energy_above_that_mixture_meV_per_atom": 9}, "notes_on_the_results": {"notes": ["In a separate calculation of its elastic constants at 0 K, a strain lowered the structure's energy, so it came out mechanically unstable. These values are for it undistorted.", "The relaxed crystal is itself among the listed phases, one from Alexandria.", "No lower state came from starting with parallel or opposed spins."]}, "run_times": {"relaxation_and_ground_state": ["The learned potential PET-OMat, first guess at the structure, which DFT may not use (9 atoms): 9 s on 4 vCPUs (AMD EPYC).", "r²SCAN single point, 8 runs (9 atoms): from 10 s (240 k-points, light settings) to 25 s (240 k-points, spin-polarised, light settings) on 4 vCPUs (AMD EPYC), summing to 2.3 min.", "r²SCAN single point, 3 runs (18 atoms, 120 k-points, spin-polarised, light settings): 13 to 22 s each on 16 vCPUs (AMD EPYC), summing to 52 s.", "r²SCAN relaxation (9 atoms, 324 k-points, 5 steps): 10 s on 16 vCPUs (AMD EPYC).", "r²SCAN single point with band energies (9 atoms, 384 k-points, bands at 298 k-points): 14 s on 16 vCPUs (AMD EPYC).", "Together these used 30 vCPU-minutes."]}}